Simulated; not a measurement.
{"step": "PH* → H* + P*", "face": "NiAl(110)", "about": "Part of a network of reactions for the thermal atomic layer deposition of NiAl on itself. The slab was cut from the crystal at rev-vdW-DF2's lattice (a = 2.881 Å), and is 6.2 Å thick, with its lowest 50% of atoms held and Al and Ni outermost. In rev-vdW-DF2 it had the lowest surface energy of 8 endings of 5 low-index faces that aren't polar, each in its smallest cell, at chemical potentials midway between those of the film's equilibria with its two neighbouring solids. In rev-vdW-DF2's tests of this slab with Cl, CO and an adatom, a finer k-mesh than the energies' moved an energy of adsorption by up to 0.02 eV (1.2%), a wider cell (where the site was the same) by 0.01 eV (1.1%), and more held layers by 0.04 eV (2.9%), where the percentages are of those energies' mean size.", "method": "Plane-wave PAW DFT in our DFT code. rev-vdW-DF2 made the structures and vibrations, from starts that learned potentials proposed, and r²SCAN+rVV10, optB88-vdW and RPBE are single points on those structures. optB88-vdW is close kin to rev-vdW-DF2, so their agreement shows little, and RPBE has no dispersion, so it binds large fragments too weakly. A star marks what is adsorbed. Each fragment is alone in its cell on a clean face, where a film that grows is crowded and rough. Energies are electronic, with no zero-point energy unless they say so. The slab is Al32Ni32, with its lowest 32 atoms held, in a cell of 0.94 nm² by 22.5 Å, with a dipole correction. Its k-mesh is 2×2 shifted for structures and 3×3 for energies, which are extrapolated from a Gaussian smearing of 0.2 eV. Each energy had a search for lower electronic states. rev-vdW-DF2's also tested for a magnet, and the other methods have spin only where it found one. Wavenumbers are with the slab held still, so by the reduced mass the stretch of a bond to one of its atoms is too low, by up to about half where that atom is much the lighter. Reactants and products are each at their lowest found, and apart, from runs that aren't among those timed here. Atoms count as bonded within 1.22 times the sum of their covalent radii plus 0.1 Å, and hollows of different stacking aren't told apart.", "search": "The learned potential PET-MAD began 18 scans and 40 guesses with the bonds half made, and refined the lowest, which it also tried at 24 other places. Another learned potential climbed from 32 copies of the lowest tops. DFT tried 1 of the lowest paths, and a lower one may exist. Moves between sites and conformers are taken to be faster than the step. One calculator jumped between all these structures, which is the likely cause of any warning on its trajectory's energy.", "known_errors": ["Against 15 barriers of small molecules on Ru, Rh, Ir and NiAl, derived from measurements (three are those of functionals that match molecular beams, one of them RPBE), the mean absolute error was 0.41 eV (46% of the mean size) in rev-vdW-DF2, 0.50 (55%) in r²SCAN+rVV10, 0.35 (39%) in optB88-vdW and 0.16 (18%) in RPBE. On average rev-vdW-DF2 put the 7 from the gas 0.56 eV (77%) too low, the 5 splittings on the surface 0.29 eV (31%) too low and the 3 recombinations 0.28 eV (22%) too high. In rev-vdW-DF2, 29 differences between them of over 0.2 eV (0.87 on average) were 58% off, and 86% had the right sign. So rev-vdW-DF2 missed our pass mark (0.2 eV and 25%, with differences under 50% off and 85% right in sign). RPBE met it. Trends between faces are barely tested. No measured case had a halogen, a precursor or a large ligand, or was on Mo or a silicide.", "A random 162 steps were searched again on PET-MAD alone, about three times as hard and from another seed. In rev-vdW-DF2 its top was over 0.1 eV lower (about 14% of a typical barrier) in 24, and that much higher in 11. Only 10 of the lower ones were converged saddles that lead to the products, and those were at most 0.5 eV lower.", "As a test of the program alone, VASP made r²SCAN+rVV10 single points on the same structures for 1099 steps of smaller fragments without spin. Its barriers differed from our DFT code's by a mean 0.004 eV (0.6% of their mean size), and by at most 0.03."], "outcome": "The top is a saddle that was converged on DFT's forces, with a negative curvature along its mode. DFT relaxations from its two sides gave the structures before and after it. Those could stop at 0.05 eV/Å, so either may be a shelf and no true minimum.", "top_above_the_reactants_eV": {"rev-vdW-DF2": 0.33, "r²SCAN+rVV10": 0.38, "optB88-vdW": 0.36, "RPBE": 0.33, "range": "0.05 eV, 14% of their mean size (0.05 eV without RPBE)"}, "reaction_energy_eV": {"rev-vdW-DF2": -0.17, "r²SCAN+rVV10": -0.19, "optB88-vdW": -0.14, "RPBE": -0.14, "range": "0.05 eV, 31% of their mean size (0.05 eV without RPBE)", "signs": "agree"}, "rates": {"about": "By transition-state theory, at kT/h over the highest in free energy of the top and the two sides, with no tunnelling, diffusion or count of equivalent paths. Where two fragments meet, a constant is per site, and is to be multiplied by both coverages. The adsorbate's atoms vibrate harmonically on a rigid slab, with imaginary modes and those under 50 cm⁻¹ raised to that, which understates the entropy of what is loosely bound.", "°C": [200, 300, 400], "forward": {"rev-vdW-DF2_zero_point_change_to_the_top_eV": -0.09, "rev-vdW-DF2_prefactor_over_the_top_at_300_°C_per_s": "2.5e+13", "log10_rate_constant_per_s": {"rev-vdW-DF2": [10.7, 11.3, 11.6], "r²SCAN+rVV10": [10.2, 10.8, 11.3], "optB88-vdW": [10.4, 11.0, 11.4], "RPBE": [10.8, 11.3, 11.7], "range": [0.6, 0.5, 0.4], "range_without_RPBE": [0.5, 0.5, 0.3]}}, "backward": {"rev-vdW-DF2_zero_point_change_to_the_top_eV": -0.04, "rev-vdW-DF2_prefactor_over_the_top_at_300_°C_per_s": "2.6e+13", "log10_rate_constant_per_s": {"rev-vdW-DF2": [8.4, 9.4, 10.0], "r²SCAN+rVV10": [7.7, 8.7, 9.5], "optB88-vdW": [8.4, 9.4, 10.0], "RPBE": [8.8, 9.6, 10.3], "range": [1.1, 0.9, 0.8], "range_without_RPBE": [0.7, 0.7, 0.5]}}}, "in_rev-vdW-DF2": {"apart": {"PH*": "P to 2 Al and 2 Ni", "H*": "H to 1 Al and 2 Ni", "P*": "P to 2 Al and 2 Ni"}, "along_the_path": {"before": {"eV_against_the_top_on_the_structures_mesh": -0.02, "parting_P1–H2_Å": 1.61, "bonded": "P to 2 Al and 2 Ni; H to 1 Ni"}, "top": {"eV_against_the_top_on_the_structures_mesh": 0.0, "parting_P1–H2_Å": 1.9, "bonded": "P to 2 Al and 2 Ni; H to 1 Ni"}, "after": {"eV_against_the_top_on_the_structures_mesh": -0.49, "parting_P1–H2_Å": 3.16, "bonded": "P to 2 Al and 2 Ni; H to 2 Ni"}}, "at_the_top": {"bonds_to_the_slab_Å": {"P1–Ni(s)": [2.26, 2.3], "P1–Al(s)": [2.5, 2.5], "H2–Ni(s)": [1.51]}, "bader_charge_e": -0.97, "bader_charges_e": {"P1": -0.86, "H2": -0.11}, "work_function_eV": {"clean": 4.89, "with_it": 4.97}, "d_band_centre_of_the_bonded_atoms_when_clean_eV": -1.53, "largest_move_of_a_slab_atom_Å": 0.3, "wavenumbers_cm-1": "416i 144 192 228 286 1775", "structure_Å": "P1 0.00 0.00 1.48; H2 -1.11 -1.54 1.47; Al(s) -1.67 1.16 0.04; Al(s) 1.65 -1.19 0.04; Ni(s) 0.93 1.32 -0.10; Ni(s) -1.00 -1.42 -0.03"}}, "run_times": ["a search for a fragment's poses with the learned potential PET-MAD (66 atoms): 112 s on 16 vCPUs (AMD EPYC).", "a search for a step's saddles with the learned potential PET-MAD (66 atoms): 622 s on 16 vCPUs (AMD EPYC).", "rev-vdW-DF2 search for a saddle and its ends in our DFT code, with the learned potential PET-MAD choosing the steps (66 atoms): 236 s on 16 vCPUs (AMD EPYC).", "rev-vdW-DF2 relaxation of a slab in our DFT code (64 atoms): 23 s on 16 vCPUs (AMD EPYC).", "rev-vdW-DF2 single point on a slab in our DFT code, with a search for lower electronic states, 3 runs (64 to 66 atoms): 11 to 190 s each on 16 vCPUs (AMD EPYC).", "r²SCAN+rVV10 single point on a slab in our DFT code, with a search for lower electronic states, 2 runs (64 to 66 atoms): 71 to 129 s each on 16 vCPUs (AMD EPYC).", "optB88-vdW single point on a slab in our DFT code, with a search for lower electronic states, 2 runs (64 to 66 atoms): 18 to 34 s each on 16 vCPUs (AMD EPYC).", "RPBE single point on a slab in our DFT code, with a search for lower electronic states, 2 runs (64 to 66 atoms): 17 to 30 s each on 16 vCPUs (AMD EPYC).", "searches for saddles and their ends with a learned potential, and not DFT (66 atoms): 10 s on one shared H100.", "rev-vdW-DF2 force constants of an adsorbate by finite differences in our DFT code (66 atoms): 133 s on 16 vCPUs (AMD EPYC)."]}